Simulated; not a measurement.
{"material": "amorphous SiO₂/largely crystalline HfO₂ with an oxide layer of 75% Na and 25% Mo", "family": "dipole layers between amorphous silica and largely crystalline hafnia", "design": {"dopant": "Na", "codopant": "Mo", "share": 25}, "added_cations_1e14_per_cm2": {"Mo": 1.81, "Na": 5.44}, "method": "Learned potentials made this structure. NEP89 quenched the two films, and PET-MAD relaxed them, and then, with every mass set to 25 u, melted the middle of the stack at 5000 K, held it at 3200 K for 4.5 ps, cooled it to 1400 K in 9 ps and then to 100 K, and relaxed it. r²SCAN at 500 eV (PAW, Γ point, dipole correction) then relaxed it for up to 12 steps, towards 0.12 eV/Å. Atoms tagged 0 stayed where the potentials put them, and those tagged 2 moved as one body. The undoped stacks' and crystalline oxides' values were calculated beforehand in the DFT code, with the same PAW files. A threshold shift is the vacuum step of a blank, which is the same stack with a layer of HfO₂, less this stack's.", "check_against_measurements": "This method missed its check: for six elements, differences between mean shifts were 0.32 V off, where 0.25 was allowed and predicting no change gives 0.44. That supports a large change's direction, and not its size. The other quantities are unchecked. No measured shift was compared for Mo. No measured shift was compared for Na.", "limits": "There is no silicon channel, gate metal or fixed charge, and the layer was put at the interface by hand. The potentials have no explicit long-range electrostatics. PET-MAD's energies favour large dipoles more than r²SCAN's do, so it probably exaggerates differences between layers. The slab's free faces can set its gap. The melt's height is fixed by an assumed volume for each oxide, which the added thickness mostly repeats.", "note": "This is one small glass. Its step scatters from glass to glass by 0.6 to 1.2 V, depending on the layer, so only the mean of many is a prediction. A state's shares are as the DFT code divides it among the atoms, and another division would give other shares.", "zero_of_the_shifts": "The blank only adds HfO₂ to HfO₂, which should shift nothing, yet its vacuum step lies 0.26 ± 0.05 V from that of the stack with no layer, for an unknown cause. So the zero of these shifts is unsure by about that much, and those from the blank were mostly more negative than the measured ones.", "threshold_shift_of_all_cells_V": {"mean": -1.388, "standard_error": 0.07, "cells": 127, "mean_from_the_stack_with_no_layer": -1.122}, "r2SCAN": {"vacuum_step_hafnia_less_silica_eV": 0.233, "slab_gap_eV": 2.977, "highest_filled_state_shares": {"O": 0.95, "Si": 0.0, "Hf": 0.05, "Mo": 0.0, "Na": 0.0}, "lowest_empty_state_shares": {"O": 0.41, "Si": 0.0, "Hf": 0.03, "Mo": 0.55, "Na": 0.02}, "threshold_shift_V": -1.184, "largest_force_left_eV_per_angstrom": 0.1, "dopants": {"Mo": {"effective_coordination_number": 3.93, "oxygen_bond_angstrom": 1.765, "share_of_its_oxygens_on_Si": 0.0, "share_of_its_oxygens_on_Hf": 0.5}, "Na": {"effective_coordination_number": 3.67, "oxygen_bond_angstrom": 2.37, "share_of_its_oxygens_on_Si": 0.33, "share_of_its_oxygens_on_Hf": 0.67}}, "Si_O_Si_bridges": 45, "oxygens_on_one_Si": 6, "O_O_bonds": 0}, "structure_from_the_learned_potentials": {"cell_angstrom": [10.5, 10.5, 29.0], "elements": "O O O O Si O O Si O O O Si O O Si O O Si O O O O O O O O O O Si O Si O Si O O Si O Si O O O O Si O Si O O Si O O Si Si Si O O Si O O O O O Si Si O Si Si O Si Si Si O O O O O O O O O O Hf Hf Hf Hf Hf O Hf O O Hf Hf O O O O O O O O Hf O O O Hf Hf O Hf O O Hf Hf O Hf O O Hf O O O O O O Hf O O Hf Hf Hf O O Hf Hf Hf O Hf O O O O O O O O O O O Mo O Na Na O Mo O O Na O O Na Na Na O", "tags": "01000010101100001000110010110110011101110110101010101000111111100011011021212121222121112212122222112212122111122221211112211211211122221111122111111111111111111", "positions_angstrom": [[1.927, 1.31, 7.798], [6.957, 6.832, 11.698], [3.949, 4.829, 6.026], [0.362, 1.265, 5.677], [1.901, 1.433, 6.165], [4.692, 8.739, 5.542], [9.859, 6.98, 14.756], [2.369, 4.428, 6.156], [0.918, 1.758, 12.701], [0.579, 6.617, 7.6], [0.197, 6.308, 12.291], [0.644, 6.685, 13.833], [9.398, 4.539, 7.377], [5.057, 4.369, 8.227], [8.849, 8.543, 6.222], [2.846, 0.21, 5.65], [7.618, 8.848, 10.125], [0.757, 1.27, 8.914], [10.086, 7.746, 5.501], [2.122, 8.178, 6.021], [9.515, 0.622, 14.285], [8.883, 4.709, 11.475], [7.41, 8.107, 5.589], [7.438, 3.297, 8.603], [5.282, 2.503, 9.999], [5.612, 6.641, 6.836], [3.951, 7.114, 12.551], [2.045, 8.342, 11.046], [5.364, 5.053, 6.796], [1.178, 4.035, 11.788], [4.457, 1.326, 10.689], [6.166, 9.104, 7.66], [8.04, 3.655, 7.126], [2.931, 1.878, 10.906], [0.243, 5.219, 9.715], [8.746, 7.952, 9.367], [9.86, 1.13, 8.109], [0.382, 0.373, 13.429], [5.095, 1.083, 12.177], [0.588, 2.409, 10.024], [2.357, 2.89, 5.603], [5.198, 8.028, 9.858], [7.679, 5.634, 10.858], [6.804, 4.389, 6.315], [1.495, 2.49, 11.382], [1.598, 4.3, 7.612], [3.433, 9.686, 12.758], [5.981, 8.136, 6.353], [6.032, 9.167, 12.21], [1.528, 5.65, 5.402], [4.962, 10.139, 12.929], [9.491, 1.085, 6.522], [6.054, 3.687, 9.308], [8.904, 10.156, 6.07], [3.611, 9.394, 7.848], [0.962, 7.053, 6.083], [0.159, 9.854, 12.172], [10.126, 8.232, 10.115], [8.278, 6.39, 9.545], [1.032, 10.4, 9.735], [6.383, 4.736, 10.487], [6.396, 8.204, 10.997], [2.801, 8.18, 12.502], [8.875, 8.168, 7.796], [4.966, 9.235, 8.739], [0.256, 5.11, 8.115], [1.632, 7.954, 13.617], [0.006, 5.065, 11.306], [3.306, 9.262, 6.249], [0.714, 9.215, 10.78], [4.774, 0.046, 9.735], [8.444, 2.309, 6.302], [2.609, 6.56, 23.536], [6.474, 3.919, 13.499], [2.605, 1.311, 23.539], [5.392, 10.096, 14.481], [6.107, 9.0, 23.595], [9.363, 1.239, 17.3], [4.354, 1.35, 21.585], [4.029, 5.551, 17.9], [9.608, 5.189, 22.065], [4.357, 2.603, 23.169], [0.858, 7.852, 23.167], [0.752, 6.322, 19.405], [7.856, 7.853, 23.166], [4.456, 8.707, 18.767], [3.078, 3.682, 18.52], [9.54, 0.112, 19.822], [7.856, 1.353, 21.584], [0.857, 2.602, 23.168], [0.866, 1.002, 19.415], [2.608, 9.001, 23.598], [3.368, 7.662, 16.252], [0.859, 4.074, 21.779], [0.853, 1.352, 21.583], [2.608, 3.752, 23.596], [9.606, 6.557, 23.537], [7.854, 6.602, 21.582], [9.359, 3.557, 15.595], [2.609, 8.954, 17.525], [6.105, 6.559, 23.537], [9.607, 3.748, 23.59], [2.252, 7.692, 19.103], [2.61, 10.439, 22.07], [7.929, 9.922, 18.667], [6.107, 1.31, 23.539], [6.107, 5.189, 22.066], [3.809, 3.943, 12.637], [9.803, 7.586, 18.886], [7.949, 6.457, 19.369], [4.587, 0.337, 19.111], [7.857, 9.326, 21.779], [6.107, 10.439, 22.069], [9.608, 8.997, 23.59], [6.108, 3.751, 23.594], [9.676, 7.219, 16.762], [4.355, 6.6, 21.58], [2.581, 3.796, 16.641], [6.058, 5.671, 19.819], [8.058, 6.196, 17.376], [1.53, 5.51, 14.538], [4.357, 4.074, 21.779], [4.357, 7.851, 23.167], [0.871, 5.945, 17.386], [4.542, 5.304, 15.125], [7.858, 2.603, 23.167], [5.316, 0.836, 16.001], [2.631, 5.778, 16.211], [4.357, 9.324, 21.78], [2.63, 5.253, 19.947], [10.437, 10.254, 16.134], [4.222, 6.823, 19.453], [9.609, 10.439, 22.067], [0.861, 9.325, 21.78], [2.608, 5.188, 22.067], [7.857, 4.075, 21.778], [6.333, 0.163, 19.994], [9.57, 5.258, 19.974], [2.64, 0.119, 19.883], [1.357, 0.048, 14.668], [4.47, 2.399, 15.006], [9.607, 1.307, 23.54], [0.856, 6.6, 21.582], [7.195, 8.25, 19.189], [0.833, 8.491, 16.525], [1.228, 0.169, 17.629], [4.827, 3.887, 14.024], [3.844, 0.108, 17.121], [6.871, 2.64, 19.868], [8.079, 2.251, 13.323], [6.484, 0.39, 17.549], [8.339, 2.531, 16.537], [4.515, 2.331, 18.684], [7.518, 3.414, 17.79], [4.97, 7.539, 14.556], [1.372, 2.82, 19.046], [8.816, 9.146, 16.866], [1.123, 3.252, 14.881], [4.112, 5.602, 11.034], [6.096, 5.116, 17.056], [7.088, 1.913, 15.41]]}, "structure_after_r2SCAN": {"cell_angstrom": [10.5, 10.5, 29.0], "elements": "O O O O Si O O Si O O O Si O O Si O O Si O O O O O O O O O O Si O Si O Si O O Si O Si O O O O Si O Si O O Si O O Si Si Si O O Si O O O O O Si Si O Si Si O Si Si Si O O O O O O O O O O Hf Hf Hf Hf Hf O Hf O O Hf Hf O O O O O O O O Hf O O O Hf Hf O Hf O O Hf Hf O Hf O O Hf O O O O O O Hf O O Hf Hf Hf O O Hf Hf Hf O Hf O O O O O O O O O O O Mo O Na Na O Mo O O Na O O Na Na Na O", "tags": "01000010101100001000110010110110011101110110101010101000111111100011011021212121222121112212122222112212122111122221211112211211211122221111122111111111111111111", "positions_angstrom": [[1.927, 1.31, 7.798], [7.013, 6.842, 11.704], [3.949, 4.829, 6.026], [0.362, 1.265, 5.677], [1.901, 1.433, 6.165], [4.692, 8.739, 5.542], [10.122, 6.837, 14.701], [2.369, 4.428, 6.156], [0.784, 1.76, 12.585], [0.579, 6.617, 7.6], [0.408, 6.335, 12.225], [0.911, 6.628, 13.774], [9.398, 4.539, 7.377], [5.057, 4.369, 8.227], [8.849, 8.543, 6.222], [2.846, 0.21, 5.65], [7.669, 8.839, 10.125], [0.757, 1.27, 8.914], [10.086, 7.746, 5.501], [2.122, 8.178, 6.021], [9.585, 0.538, 14.317], [8.972, 4.768, 11.508], [7.41, 8.107, 5.589], [7.438, 3.297, 8.603], [5.235, 2.529, 9.952], [5.612, 6.641, 6.836], [4.143, 7.193, 12.429], [2.172, 8.438, 11.03], [5.364, 5.053, 6.796], [1.257, 4.028, 11.756], [4.48, 1.33, 10.684], [6.166, 9.104, 7.66], [8.04, 3.655, 7.126], [2.936, 1.816, 10.937], [0.285, 5.222, 9.703], [8.797, 7.948, 9.376], [9.86, 1.13, 8.109], [0.4, 0.368, 13.39], [5.196, 1.134, 12.128], [0.639, 2.468, 9.953], [2.357, 2.89, 5.603], [5.238, 8.04, 9.855], [7.736, 5.642, 10.878], [6.804, 4.389, 6.315], [1.506, 2.481, 11.339], [1.598, 4.3, 7.612], [3.604, 9.732, 12.796], [5.981, 8.136, 6.353], [6.15, 9.218, 12.206], [1.528, 5.65, 5.402], [5.126, 10.229, 12.956], [9.491, 1.085, 6.522], [6.061, 3.699, 9.316], [8.904, 10.156, 6.07], [3.611, 9.394, 7.848], [0.962, 7.053, 6.083], [0.194, 9.785, 12.187], [10.208, 8.217, 10.082], [8.336, 6.385, 9.552], [1.018, 10.43, 9.764], [6.444, 4.746, 10.474], [6.435, 8.215, 11.009], [2.978, 8.246, 12.469], [8.875, 8.168, 7.796], [4.966, 9.235, 8.739], [0.256, 5.11, 8.115], [1.835, 7.948, 13.583], [0.097, 5.082, 11.298], [3.306, 9.262, 6.249], [0.773, 9.206, 10.79], [4.791, 0.054, 9.717], [8.444, 2.309, 6.302], [3.026, 6.463, 23.427], [6.719, 3.847, 13.256], [3.021, 1.213, 23.43], [5.634, 10.274, 14.472], [6.523, 8.903, 23.485], [9.597, 1.105, 17.279], [4.77, 1.253, 21.475], [4.432, 5.432, 17.746], [10.024, 5.092, 21.955], [4.774, 2.506, 23.06], [1.275, 7.755, 23.057], [1.165, 6.185, 19.302], [8.272, 7.756, 23.057], [4.856, 8.583, 18.674], [3.527, 3.554, 18.342], [9.953, 0.005, 19.726], [8.273, 1.256, 21.475], [1.274, 2.505, 23.058], [1.276, 0.914, 19.338], [3.024, 8.903, 23.489], [3.697, 7.564, 16.136], [1.275, 3.977, 21.669], [1.27, 1.254, 21.473], [3.024, 3.654, 23.487], [10.022, 6.46, 23.427], [8.271, 6.505, 21.472], [9.798, 3.439, 15.583], [2.917, 8.836, 17.411], [6.522, 6.462, 23.427], [10.024, 3.651, 23.48], [2.651, 7.579, 19.0], [3.026, 10.342, 21.96], [8.301, 9.83, 18.587], [6.523, 1.213, 23.43], [6.523, 5.092, 21.956], [4.009, 3.951, 12.483], [10.219, 7.453, 18.799], [8.344, 6.335, 19.274], [4.979, 0.122, 18.983], [8.273, 9.228, 21.669], [6.524, 10.342, 21.96], [10.024, 8.9, 23.481], [6.524, 3.654, 23.484], [10.041, 7.123, 16.7], [4.771, 6.503, 21.47], [2.926, 3.703, 16.517], [6.448, 5.548, 19.7], [8.417, 6.113, 17.276], [1.855, 5.457, 14.404], [4.773, 3.976, 21.67], [4.773, 7.754, 23.057], [1.259, 5.867, 17.26], [4.857, 5.247, 14.938], [8.274, 2.506, 23.058], [5.557, 0.954, 16.07], [2.984, 5.687, 16.069], [4.774, 9.226, 21.671], [3.063, 5.131, 19.815], [10.718, 10.188, 16.089], [4.622, 6.682, 19.335], [10.025, 10.341, 21.958], [1.277, 9.228, 21.671], [3.024, 5.091, 21.957], [8.273, 3.978, 21.668], [6.731, 0.088, 19.874], [9.988, 5.143, 19.866], [3.044, 0.019, 19.771], [1.504, 0.173, 14.544], [4.666, 2.374, 14.813], [10.024, 1.209, 23.43], [1.272, 6.502, 21.473], [7.616, 8.139, 19.115], [1.165, 8.442, 16.357], [1.545, 0.078, 17.542], [5.085, 3.828, 13.829], [4.144, -0.062, 17.015], [7.27, 2.512, 19.829], [8.471, 2.462, 13.504], [6.814, 0.196, 17.414], [8.722, 2.546, 16.606], [4.951, 2.135, 18.225], [8.141, 3.464, 17.957], [5.291, 7.538, 14.422], [1.836, 2.712, 18.926], [9.166, 9.028, 16.803], [1.553, 3.051, 14.809], [4.085, 5.637, 10.964], [6.506, 5.004, 16.896], [7.258, 2.234, 15.606]]}, "run_times": ["melt and quench of 2 cells with the learned potential PET-MAD, 64 runs (161 atoms): 1,928 to 7,036 s each on 4 vCPUs (AMD EPYC, Intel Xeon).", "r²SCAN relaxation, 127 runs (161 atoms): 103 to 718 s each on 16 vCPUs (AMD EPYC, Intel Xeon).", "HSE06 single point, 4 runs (161 atoms): 745 to 790 s each on 16 vCPUs (AMD EPYC, Intel Xeon)."]}